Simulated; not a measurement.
{"formula": "BaCaNi3Ge2", "space_group": "Pmma", "property": "electric field gradients and quadrupole couplings", "method": {"name": "r²SCAN", "program": "our DFT code", "known_error": "In our tests on 74 crystals, 83 quadrupole couplings of various elements lay typically 10% from the measured ones, and within 25% four times in five, though small ones can be far off."}, "notes": ["The gradients are for atoms at rest. Vzz is the tensor's principal value of largest size. A coupling is the size of eQVzz/h, for the isotope's tabulated quadrupole moment Q (Stone, IAEA, INDC(NDS)-0833, 2021). A site's number counts its element's sites in the structure's order."], "caution": "Some of these results are doubtful; see the notes after them.", "structure": {"cell": {"a": 9.476, "b": 4.041, "c": 7.318}, "sites": [["Ba", "2a", 0, 0, 0], ["Ca", "2f", 0.25, 0.5, 0.3384], ["Ni", "2e", 0.25, 0, 0.6584], ["Ni", "4j", 0.0744, 0.5, 0.637], ["Ge", "2c", 0, 0, 0.5], ["Ge", "2f", 0.25, 0.5, 0.8548]], "relaxed_in": "r²SCAN", "starting_structure": "a calculated one, made by putting other elements into a structure from the Materials Project or the Crystallography Open Database and relaxing it with the learned potential PET-OMat"}, "values": {"sites": {"Ba": {"Vzz_1e21_V_per_m2": -21.0, "asymmetry": 0.48, "Vzz_axis": "towards a neighbouring Ni", "isotope": "137Ba", "quadrupole_coupling_size_MHz": 120, "highest_NQR_line_MHz": 62.3}, "Ca": {"Vzz_1e21_V_per_m2": 2.39, "asymmetry": 0.94, "isotope": "43Ca", "quadrupole_coupling_size_MHz": 2.36, "highest_NQR_line_MHz": 0.458}, "Ni1": {"Vzz_1e21_V_per_m2": 1.57, "asymmetry": 0.44, "isotope": "61Ni", "quadrupole_coupling_size_MHz": 6.14, "highest_NQR_line_MHz": 3.17}, "Ni2": {"Vzz_1e21_V_per_m2": -2.9, "asymmetry": 0.62, "isotope": "61Ni", "quadrupole_coupling_size_MHz": 11.4, "highest_NQR_line_MHz": 6.04}, "Ge1": {"Vzz_1e21_V_per_m2": -10.7, "asymmetry": 0.98, "isotope": "73Ge", "quadrupole_coupling_size_MHz": 50.6, "highest_NQR_line_MHz": 7.74}, "Ge2": {"Vzz_1e21_V_per_m2": 8.38, "asymmetry": 0.14, "isotope": "73Ge", "quadrupole_coupling_size_MHz": 39.7, "highest_NQR_line_MHz": 6.61}}}, "ground_state": {"method": "r²SCAN", "program": "our DFT code", "energy_above_hull_meV_per_atom": 44, "magnetic_order": "none"}, "notes_on_the_results": {"notes": ["The gradient at Ni1 and Ni2 is less sure than the known error says. In our repeats of gradients over 0.3 × 10²¹ V/m² that passed our other checks, our DFT code's and VASP's sizes differed by over a quarter at 17 of 48 sites of Ni and 12 of 44 of Ir, against 4% of all others.", "At Ca, Ni1, Ni2, Ge1 and Ge2, a coarser mesh of k-points may change the gradient by up to a quarter, or by 0.04 × 10²¹ V/m² where it is small.", "Where the asymmetry is near 1, Vzz's sign and axis say little."]}, "run_times": {"this_property": ["Our DFT code, r²SCAN single point with electric field gradients, 2 runs (14 atoms): 19 s (320 k-points) and 26 s (660 k-points) on 16 vCPUs (AMD EPYC)."]}}